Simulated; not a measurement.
{"formula": "Ho2NBrCl2", "space_group": "C2/m", "property": "refractive index and optical absorption", "method": {"name": "r²SCAN+rVV10 by independent particles, moved to HSE06's gap, without excitons, local fields, phonons or spin–orbit coupling", "program": "our DFT code", "known_error": "We have no test with 4f electrons held in the core, and in our tests on 54 other crystals with direct gaps over 1.2 eV, it missed the refractive index measured below the gap by 3% on average."}, "notes": ["The 4f electrons of Ho are held in the core, so every transition from or to them is missing, and the real crystal can absorb light below these onsets.", "The onsets share the error of HSE06's gap. In our tests on six semiconductors with 4f electrons in the core, HSE06's gap was narrower than the measured one, mostly an edge of absorption, by 0.35 eV on average and by up to 0.6.", "Coordinates of k are in the reciprocal axes of the conventional cell.", "The remaining notes are on the crystal's structure and ground state.", "Ho is calculated as trivalent, with its 4f electrons held in the core, so their moment and levels are left out. Its PAW file is pslibrary's, regenerated with an added f projector that was set by agreement with VASP.", "The gap in r²SCAN+rVV10 is usually too narrow, but the 4f levels that are left out, above all Pr's and Tb's, can really lie inside a wide gap, and make the real one narrower still."], "caution": "The crystal's structure or ground state is in some doubt; see the notes after the results.", "structure": {"cell": {"a": 15.809, "b": 3.79, "c": 10.275, "beta": 119.41}, "sites": [["Ho", "4i", 0.0856, 0, 0.4507], ["Ho", "4i", 0.3639, 0, 0.2053], ["N", "4i", 0.0746, 0, 0.6583], ["Br", "4i", 0.4479, 0, 0.7786], ["Cl", "4i", 0.1673, 0, 0.0204], ["Cl", "4i", 0.2799, 0, 0.3909]], "relaxed_in": "r²SCAN+rVV10", "starting_structure": "a calculated one from the Open Quantum Materials Database"}, "values": {"refractive_index_at_long_wavelengths": 2.04, "electronic_permittivity": 4.16, "refractive_index_at_589_nm": 2.09, "refractive_index_at_589_nm_by_polarisation": {"at 22° from a": 2.06, "along b": 2.1, "at 51° from c": 2.12}, "birefringence_at_long_wavelengths": 0.052, "birefringence_at_589_nm": 0.06, "abbe_number": 26, "onset_of_direct_absorption_at_1_per_μm_eV": 3.62, "onset_above_band_gap_eV": 0.77, "onset_of_direct_absorption_at_10_per_μm_eV": 4.45, "direct_absorption_at_589_nm_per_μm": 0, "efficiency_of_an_ideal_solar_cell_0.5_μm_thick_by_direct_absorption_percent": 0.6}, "ground_state": {"method": "r²SCAN+rVV10", "program": "our DFT code", "energy_above_hull_meV_per_atom": 3, "magnetic_order_without_4f_moments": "none"}, "notes_on_the_results": {"notes": ["Every transition is moved up by 0.77 eV, which makes the least direct gap 3.51 eV, as in HSE06. The band gap in HSE06 is 2.85 eV, and without phonons nothing is absorbed between the two.", "The transition across r²SCAN+rVV10's least direct gap, at the zone-boundary point k = (1, 0, 0), is forbidden or nearly so: its Kane energy 2|p|²/m is under 0.01 eV. The first transition at that point whose mean Kane energy is 1 eV or more lies 0.68 eV higher.", "Some polarisation reaches 1 per μm at 3.52 eV, and each has done so by 3.95 eV. But they don't all reach it at once until 4.16 eV.", "Up to 11 eV, the mean ε₂, smoothed by 0.1 eV, has peaks of 1.1 at 4.5 eV, 4.5 at 6.7 eV and 7.2 at 9.0 eV.", "Sunlight (AM1.5G) offers 2.7 mA/cm² above the band gap of 2.85 eV, of which a film 500 nm thick on a mirror, with no reflection at its front, absorbs 0.3 by direct transitions. With only the radiative loss of a perfect absorber with that gap, a film's efficiency would be 0.6%. With so indirect a gap a real film also absorbs with a phonon's help, as silicon does, and could be far more efficient.", "The remaining notes are on the crystal's structure and ground state.", "The crystal's strongest bonds, judged by their lengths, formed layers before its relaxation, and now form a three-dimensional network."]}, "run_times": {"this_property": ["Our DFT code, HSE06 single point with band energies (12 atoms, 48 k-points, bands at 3 k-points): 22 min on 16 vCPUs (Intel Xeon).", "Our DFT code, r²SCAN+rVV10 single point with independent-particle optics (12 atoms, 81 k-points, 119 bands, k·p interpolation between the k-points): 1.7 min on 4 vCPUs (Intel Xeon).", "Our DFT code, r²SCAN+rVV10 single point with independent-particle optics (12 atoms, 81 k-points, 1 k-point for the optics, 44 empty bands): 52 s on 4 vCPUs (Intel Xeon).", "Together these used 6.1 vCPU-hours."]}}